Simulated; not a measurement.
{"subject": "MgZnO₂ with Ga on 6.25% of the Mg sites (1.3×10²¹ cm⁻³)", "series": ["Dopants on 6.25% of the Mg sites of MgZnO₂ (1.3×10²¹ cm⁻³)", "Ga on Mg in MgZnO₂"], "host": {"name": "MgZnO₂", "space_group": "Pmc2_1", "conventional_vectors_ang": {"a": [-3.265, 0.0, 0.0], "b": [0.0, 5.614, 0.0], "c": [0.0, 0.0, -5.153]}, "about": "Its lattice was relaxed beforehand in our DFT code, with r²SCAN. It's an ordered model of an alloy whose real crystals are usually disordered.", "conduction_edge_at": "Γ", "valence_edge_at": "Γ"}, "cell": {"about": "One neutral dopant in a periodic cell with the undoped lattice, so the dopants form an ordered array, all of them substitutional, with no pairs, clusters or compensating defects. It doesn't show whether so much can be dissolved, or how much of it would be active in a real sample. In particular, one neutral dopant can't form a negative DX centre by taking another's electron.", "formula": "Mg15Zn16O32Ga", "nearest_dopants_apart_ang": 10.0, "vectors_ang": [[6.529, 5.614, 5.153], [-6.529, -5.614, 5.153], [6.529, -5.614, -5.153]]}, "structure": {"method": "r²SCAN in VASP 6.6.1 (our patched build), on a k-mesh of 3×3×3, through Γ, with our own optimiser. PBEsol first relaxed 6 starts with no symmetry in a cell of 64 atoms: the dopant on its site, with its neighbours moved out or in, with a bond broken in either of two ways, and shaken. r²SCAN then relaxed the lowest few there, each with the symmetry that it nearly had, and the best once more with no symmetry and a bond stretched. A form with less symmetry is taken only if it's lower by about 0.03 eV. In r²SCAN, a dopant whose valence differs from the replaced atom's began with a moment, and unless one is given lost it, or was lower without it. A hybrid's own relaxation, which wasn't run, might trap a carrier that this leaves free.", "site": "Mg site, beside 4 O", "point_group": "m", "keeps_the_site's_symmetry": true, "dopant's_move_ang": 0.02, "bonds_ang": ["O 1.877", "O 1.877", "O 1.883", "O 1.886"], "the_replaced_atom's_bonds_ang": ["O 1.957", "O 1.957", "O 1.967", "O 1.973"], "atoms_near_the_dopant_ang": ["Ga 0.000 0.000 0.000", "O 1.560 0.873 0.574", "O -1.560 0.873 0.574", "O 0.000 -1.786 0.598", "O 0.000 -0.032 -1.886", "O 0.000 -0.031 3.191", "Mg 0.000 -1.918 -2.568", "Zn -1.662 0.938 -2.578", "Zn 1.662 0.938 -2.578", "Mg 0.000 -1.897 2.603", "Zn 1.631 0.922 2.627", "Zn -1.631 0.922 2.628", "Zn 1.621 2.827 0.005", "Zn -1.621 2.827 0.005", "Mg 3.268 0.002 0.007", "Mg -3.268 0.002 0.007", "Zn 1.665 -2.822 0.003", "Zn -1.665 -2.822 0.003", "O -1.631 -2.800 -1.975", "O 1.631 -2.800 -1.975", "O -1.627 2.805 -1.976", "O 1.627 2.805 -1.976", "O -3.261 -0.033 -1.959", "O 3.260 -0.033 -1.959", "O 3.266 -1.856 0.621", "O -3.267 -1.857 0.621", "O 0.000 3.757 0.625"]}, "lattice_strain": {"method": "r²SCAN in VASP 6.6.1 (our patched build): the doped cell's stress, less the undoped cell's and corrected for the plane waves' cutoff and the forces left on its atoms, over the host's stiffness. This is the strain that would free the cell, to first order, averaged over the dopant's orientations. It includes the free carriers' own effect. The bands below are at the undoped lattice, and the gap's further change is the undoped host's under this strain, in r²SCAN.", "known_error": "Against measured lattices, for 17 dopants in Si, Ge, diamond, GaAs, GaSb and two oxides, the median error in the strain over the dopants' density was 0.25 Å³, or 9%, with every sign right, which passed our check. In those oxides, Nb's in SrTiO₃ was 1% too large, and Sn's in In₂O₃ 37% too small. It has no layered host.", "mean_linear_strain_percent": 0.166, "by_axis_percent": {"along a": 0.046, "along b": 0.084, "along c": 0.368}, "linear_strain_over_the_dopants'_density_ang3": 1.25, "gap's_further_change_eV": -0.02}, "bands": {"method": "Each method is a self-consistent run in VASP 6.6.1 (our patched build) on the structure above, with a Gaussian smearing of 0.08 eV and no spin–orbit coupling. Our own script unfolds its orbitals by projecting them on the host's Bloch states. A doped cell's band edge is where most of the weight of the host's edge state has gone, so the dopant's own states may lie in the gap beyond it. Where the dopant splits degenerate states, an edge or valley is the mean of those that fold onto one k-point of the cell. Changes are from the same cell with no dopant, and an edge's own shift is against the mean potential at the cores of the host's atoms beyond the dopant's neighbours. A share on an atom is that of the weight within all the atoms' spheres. Carriers count as free where over half of their orbital (or 35%, if that gives a whole number of them) lies on the host's few states nearest the edge, or nearly all on its nearest dozen, and the edge itself holds some. Two filled orbitals that share one such state evenly count as one. The plane waves reach 430 eV, with the PAW files Ga_d_GW, Mg_GW, O_GW and Zn_GW. The undoped host's Fermi surface for that many carriers comes from fine k-meshes of its primitive cell, in the same method, at 0 K, and gives the rigid bands' values. The unfolded band's shift and slope at one pair of k-points then give the values with the dopant, and those with the same carriers in a uniform background in its place. Those points lie away from the array's Bragg planes, on HSE06's surface for the nearest of 0.5, 1, 2 or 3 carriers in the cell. An ordered array also slows an orbital just by mixing in the host's states that it folds nearby, as a random alloy wouldn't. So the slope is divided by that which the same mixture of up to 14 of the nearest would have in the rigid bands. The Fermi level and the edges keep the array's repulsion between those states, except among nearly level ones, whose mean is taken. The optical mass is ne²/ε₀ωp², with ωp unscreened, so a measured plasma edge lies lower by about √ε∞. It has no enhancement by phonons. None of these functionals has the carriers' dynamical screening, which narrows a real doped crystal's gap, and only the hybrid has part of their exchange. The absorption edge is the lowest vertical transition that the carriers don't block, whether or not it's allowed, with no excitons or band tails. The band that holds no carriers is taken to shift as its edge does. The array folds host states near the conduction edge onto each other, and the dopant's self-consistent potential mixes them. The scattering potential is the root-mean-square matrix element between those that first become nearly level, about 1.26 eV from the edge and 0.74 Å⁻¹ apart, times the cell's volume. Where a second band is nearly level at the same wavevector, the mean includes the element with it too, which may be zero by symmetry. In the Born approximation the rate of scattering between them goes as its square. It isn't a mobility, and says nothing of scattering between other states. It's left out where the dopant mixes them strongly with further levels.", "known_error": "The masses missed our check against measured plasma energies: for 10 pairs of host and dopant, HSE06's median error was 32%, and the meta-GGAs' 19 to 34%. In HSE06, Mo in In₂O₃ got no mass, and counts as a miss. P in Ge was within 1%, Sn in In₂O₃ about 10% too light, C in GaAs 45% too heavy, and Nb in SrTiO₃ 65% too light. Two labs' masses for Al in ZnO themselves differ by a factor of 1.8. The rise of the absorption edge, or of the Fermi level over the valence edge, missed our check: for 10 donors in oxides and GaN, HSE06's was always above the measured one, by a median of 0.24 eV, or 82%, and the meta-GGAs' by 0.23 to 0.29 eV. It had the right order in 39 of the 41 pairs of one lab's samples that differ by over 0.05 eV. The gap's narrowing by carriers missed our check: for Si in β-Ga₂O₃ and Zn in GaAs, HSE06 gave only about 12% of that inferred from measurements, and the meta-GGAs about 5%. In our tests on F in ZnO and Al in Si, a cutoff of 620 eV with finer grids moved the meta-GGAs' change of gap, Fermi level and mass by at most 1%. For Al in 54 atoms of Si, a finer k-mesh moved HSE06's by 3%, 1% and under 1%. The array's shape matters. For 147 dopants in two shapes of cell, scaled to one concentration, r²SCAN's change of gap differed by a median of 0.012 eV (28% of it), and for one in ten by over 0.04 eV, or more than its own size. Between two shapes of cell, for 120 donors and acceptors in r²SCAN, the dopant's effect on the Fermi level differed by a median of 0.006 eV (2% of its depth), and for one in ten by over 0.04 eV (9%). Its effect on the mass differed by under 4% of the mass for nine in ten.", "HSE06, a screened hybrid": {"k_mesh": "2×2×2, shifted off Γ", "spin": "It was run without spin.", "outcome": "Each dopant gives 1 free electron to the host's conduction band, or 1.3×10²¹ cm⁻³.", "undoped_gap_eV": 3.844, "gap_change_eV": -0.258, "conduction_edge": {"shift_eV": -0.305, "weight_kept_percent": 97, "on_the_dopant_percent": 3.7}, "valence_edge": {"shift_eV": -0.047, "weight_kept_percent": 97, "on_the_dopant_percent": 0.2}, "free_electrons": {"with_the_dopant": {"fermi_level_above_the_conduction_edge_eV": 1.123, "fermi_level_above_the_valence_edge_eV": 4.709, "absorption_edge's_rise_eV": 0.878, "optical_mass_in_electron_masses": 0.476, "unscreened_plasma_energy_eV": 1.96}, "undoped_in_a_uniform_background": {"gap_change_eV": -0.164, "fermi_level_above_the_conduction_edge_eV": 1.144, "absorption_edge's_rise_eV": 0.993, "optical_mass_in_electron_masses": 0.473, "unscreened_plasma_energy_eV": 1.96}, "undoped_with_rigid_bands": {"fermi_level_above_the_conduction_edge_eV": 1.103, "absorption_edge's_rise_eV": 1.116, "optical_mass_in_electron_masses": 0.488, "optical_mass_by_axis": {"along a": 0.479, "along b": 0.496, "along c": 0.488}, "unscreened_plasma_energy_eV": 1.93, "states_at_the_fermi_level_per_eV_cm3": 2.2e+21}}, "band_at_the_fermi_surface": {"slope_over_the_undoped_band's": 1.02, "with_only_the_seven_nearest_put_down_to_the_array": 1.02, "with_the_array's_own_slowing": 0.99, "weight_kept_percent": 95, "on_the_dopant_percent": 4.5, "mostly_in_its_shell": "s", "on_the_replaced_atom_when_undoped_percent": 0.6}, "scattering_potential_for_electrons_eV_ang3": 86.0}, "r²SCAN, a meta-GGA": {"k_mesh": "3×3×3, through Γ", "spin": "It was run without spin.", "outcome": "Each dopant gives 1 free electron to the host's conduction band, or 1.3×10²¹ cm⁻³.", "undoped_gap_eV": 2.658, "gap_change_eV": -0.131, "conduction_edge": {"shift_eV": -0.173, "weight_kept_percent": 97, "on_the_dopant_percent": 3.8}, "valence_edge": {"shift_eV": -0.042, "weight_kept_percent": 97, "on_the_dopant_percent": 0.2}, "free_electrons": {"with_the_dopant": {"fermi_level_above_the_conduction_edge_eV": 1.082, "fermi_level_above_the_valence_edge_eV": 3.609, "absorption_edge's_rise_eV": 0.961, "optical_mass_in_electron_masses": 0.509, "unscreened_plasma_energy_eV": 1.89}, "undoped_in_a_uniform_background": {"gap_change_eV": -0.03, "fermi_level_above_the_conduction_edge_eV": 1.101, "absorption_edge's_rise_eV": 1.082, "optical_mass_in_electron_masses": 0.504, "unscreened_plasma_energy_eV": 1.9}, "undoped_with_rigid_bands": {"fermi_level_above_the_conduction_edge_eV": 1.096, "absorption_edge's_rise_eV": 1.106, "optical_mass_in_electron_masses": 0.505, "optical_mass_by_axis": {"along a": 0.496, "along b": 0.516, "along c": 0.505}, "unscreened_plasma_energy_eV": 1.9, "states_at_the_fermi_level_per_eV_cm3": 2.3e+21}, "rigid_bands'_change_with_spin_orbit_coupling": {"fermi_level's_depth_eV": 0.0, "optical_mass_percent": 0}}, "band_at_the_fermi_surface": {"slope_over_the_undoped_band's": 0.99, "with_only_the_seven_nearest_put_down_to_the_array": 0.99, "with_the_array's_own_slowing": 0.96, "weight_kept_percent": 94, "on_the_dopant_percent": 4.5, "mostly_in_its_shell": "s", "on_the_replaced_atom_when_undoped_percent": 0.6}, "scattering_potential_for_electrons_eV_ang3": 79.0}, "TASK, a meta-GGA made for band gaps": {"k_mesh": "3×3×3, through Γ", "spin": "It was run without spin.", "outcome": "Each dopant gives 1 free electron to the host's conduction band, or 1.3×10²¹ cm⁻³.", "undoped_gap_eV": 3.779, "gap_change_eV": -0.218, "conduction_edge": {"shift_eV": -0.256, "weight_kept_percent": 96, "on_the_dopant_percent": 4.7}, "valence_edge": {"shift_eV": -0.038, "weight_kept_percent": 97, "on_the_dopant_percent": 0.2}, "free_electrons": {"with_the_dopant": {"fermi_level_above_the_conduction_edge_eV": 0.997, "fermi_level_above_the_valence_edge_eV": 4.557, "absorption_edge's_rise_eV": 0.787, "optical_mass_in_electron_masses": 0.519, "unscreened_plasma_energy_eV": 1.88}, "undoped_in_a_uniform_background": {"gap_change_eV": -0.095, "fermi_level_above_the_conduction_edge_eV": 1.032, "absorption_edge's_rise_eV": 0.945, "optical_mass_in_electron_masses": 0.511, "unscreened_plasma_energy_eV": 1.89}, "undoped_with_rigid_bands": {"fermi_level_above_the_conduction_edge_eV": 1.021, "absorption_edge's_rise_eV": 1.029, "optical_mass_in_electron_masses": 0.515, "optical_mass_by_axis": {"along a": 0.502, "along b": 0.531, "along c": 0.513}, "unscreened_plasma_energy_eV": 1.88, "states_at_the_fermi_level_per_eV_cm3": 2.3e+21}}, "band_at_the_fermi_surface": {"slope_over_the_undoped_band's": 0.99, "with_only_the_seven_nearest_put_down_to_the_array": 0.99, "with_the_array's_own_slowing": 0.94, "weight_kept_percent": 91, "on_the_dopant_percent": 6.3, "mostly_in_its_shell": "s", "on_the_replaced_atom_when_undoped_percent": 0.5}, "scattering_potential_for_electrons_eV_ang3": 110.0}, "LAK, a meta-GGA made for gaps and bonding": {"k_mesh": "3×3×3, through Γ", "spin": "It was run without spin.", "outcome": "Each dopant gives 1 free electron to the host's conduction band, or 1.3×10²¹ cm⁻³.", "undoped_gap_eV": 2.852, "gap_change_eV": -0.117, "conduction_edge": {"shift_eV": -0.159, "weight_kept_percent": 97, "on_the_dopant_percent": 4.0}, "valence_edge": {"shift_eV": -0.042, "weight_kept_percent": 97, "on_the_dopant_percent": 0.2}, "free_electrons": {"with_the_dopant": {"fermi_level_above_the_conduction_edge_eV": 1.068, "fermi_level_above_the_valence_edge_eV": 3.803, "absorption_edge's_rise_eV": 0.959, "optical_mass_in_electron_masses": 0.508, "unscreened_plasma_energy_eV": 1.89}, "undoped_in_a_uniform_background": {"gap_change_eV": -0.011, "fermi_level_above_the_conduction_edge_eV": 1.086, "absorption_edge's_rise_eV": 1.083, "optical_mass_in_electron_masses": 0.504, "unscreened_plasma_energy_eV": 1.9}, "undoped_with_rigid_bands": {"fermi_level_above_the_conduction_edge_eV": 1.084, "absorption_edge's_rise_eV": 1.092, "optical_mass_in_electron_masses": 0.505, "optical_mass_by_axis": {"along a": 0.496, "along b": 0.513, "along c": 0.505}, "unscreened_plasma_energy_eV": 1.9, "states_at_the_fermi_level_per_eV_cm3": 2.3e+21}}, "band_at_the_fermi_surface": {"slope_over_the_undoped_band's": 0.99, "with_only_the_seven_nearest_put_down_to_the_array": 0.99, "with_the_array's_own_slowing": 0.96, "weight_kept_percent": 94, "on_the_dopant_percent": 4.7, "mostly_in_its_shell": "s", "on_the_replaced_atom_when_undoped_percent": 0.6}, "scattering_potential_for_electrons_eV_ang3": 79.0}, "agreement": "The methods agree on the number of free carriers. At the undoped lattice the gap narrows in HSE06, r²SCAN, TASK and LAK. Against the rigid bands', the optical mass changes by no more than 8% in HSE06, r²SCAN, TASK and LAK."}, "run_times": ["PBEsol relaxation of a doped cell in VASP, 6 runs (64 atoms): 203 to 706 s each on 8 vCPUs (AMD EPYC, Intel Xeon).", "r²SCAN relaxation of a doped cell in VASP, 2 runs (64 atoms): 1,967 to 2,676 s each on 32 vCPUs (Intel Xeon).", "r²SCAN bands of the doped cell in VASP (64 atoms): 600 s on 32 vCPUs (AMD EPYC).", "r²SCAN bands of the undoped cell in VASP (64 atoms): 362 s on 32 vCPUs (Intel Xeon).", "r²SCAN bands of the undoped cell with carriers in a uniform background in VASP (64 atoms): 513 s on 32 vCPUs (Intel Xeon).", "TASK bands of the doped cell in VASP (64 atoms): 578 s on 32 vCPUs (AMD EPYC).", "TASK bands of the undoped cell in VASP (64 atoms): 498 s on 32 vCPUs (AMD EPYC).", "TASK bands of the undoped cell with carriers in a uniform background in VASP (64 atoms): 613 s on 32 vCPUs (AMD EPYC).", "LAK bands of the doped cell in VASP (64 atoms): 571 s on 32 vCPUs (Intel Xeon).", "LAK bands of the undoped cell in VASP (64 atoms): 369 s on 32 vCPUs (AMD EPYC).", "LAK bands of the undoped cell with carriers in a uniform background in VASP (64 atoms): 473 s on 32 vCPUs (AMD EPYC).", "HSE06 bands of the doped cell in VASP (64 atoms): 2,404 s on 32 vCPUs (Intel Xeon).", "HSE06 bands of the undoped cell in VASP (64 atoms): 3,772 s on 32 vCPUs (Intel Xeon).", "HSE06 bands of the undoped cell with carriers in a uniform background in VASP (64 atoms): 2,348 s on 32 vCPUs (AMD EPYC).", "r²SCAN stress of the doped cell in VASP (64 atoms): 893 s on 16 vCPUs (AMD EPYC).", "r²SCAN stress of the undoped cell in VASP (64 atoms): 757 s on 16 vCPUs (AMD EPYC)."]}